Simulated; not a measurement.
{"formula": "Cs4TlSbCl12", "space_group": "I4_1/amd", "property": "surface energy and band edges", "of": {"face": "(1 1 2)", "termination": "Cs0.5Cl0.5 (out of Cs2Cl6), with Cs1.5Cl5.5 (out of Cs2Cl6) at 2.97 Å and TlSb at 4.41 Å beneath it as cut"}, "method": {"name": "r²SCAN+rVV10 on a slab", "program": "dft"}, "notes": ["The cut isn't flat, but goes round some atoms.", "The cut breaks 19.6 Cs–Cl (3.48 to 3.81 Å) and 1.1 Tl–Cl (2.61 Å) bonds per nm², for the two new faces together.", "The slab is bare and stoichiometric. A learned potential (PET-OMat) chose its cut and starting positions, from which r²SCAN+rVV10 relaxed it, with its middle held.", "The values leave out spin–orbit coupling.", "The remaining notes are on the crystal's structure and ground state.", "The gap of a halide in r²SCAN+rVV10 is typically 25 to 35% too narrow, by our tests."], "caution": "Some of these results are doubtful; see the notes after them.", "values": {"surface_energy_J_per_m2": null, "ionisation_energy_eV": null, "electron_affinity_eV": null}, "structure": {"origin_choice": 2, "cell": {"a": 10.295, "c": 20.681}, "sites": [["Cs", "16f", 0.2282, 0, 0], ["Tl", "4a", 0, 0.75, 0.125], ["Sb", "4b", 0, 0.25, 0.375], ["Cl", "8e", 0, 0.25, 0.2591], ["Cl", "8e", 0, 0.25, 0.7494], ["Cl", "16h", 0, -0.0036, 0.871], ["Cl", "16h", 0, 0.0173, 0.3762]], "relaxed_in": "r²SCAN+rVV10", "starting_structure": "a calculated one from the Materials Project", "slab": {"atoms": 108, "thickness_A": 17.9, "surface_cell": {"a": 12.65, "b": 14.56, "gamma": 90.0}}}, "ground_state": {"method": "r²SCAN+rVV10", "program": "dft", "energy_above_hull_meV_per_atom": 0, "magnetic_order": "none"}, "notes_on_the_results": {"notes": ["More than 3.5 Å below the face, neighbouring atoms move 0.5 Å against each other as the slab relaxes, so it may no longer be a piece of this crystal. So its figures are unreliable, and none is given as a value.", "The remaining notes are on the crystal's structure and ground state.", "Learned potentials relaxed some other structures of this formula and put them higher, and DFT didn't calculate them, so one may still be lower."], "on_the_method": {"known_error": "None applies, since it gives no value."}}, "run_times": {"this_property": ["The learned potential PET-OMat, first guess at the structure, which DFT may not use (36 atoms): 12 s on 4 vCPUs (AMD EPYC).", "The learned potential PET-OMat, screening and relaxations of candidate slabs, 4 runs: from 67 s (at most 128 atoms, 1 face) to 10 min (at most 128 atoms, 12 faces) on 16 vCPUs, summing to 19 min.", "r²SCAN+rVV10 relaxation in a fixed cell, 10 runs (cell with vacuum): from 51 s (72 atoms, 4 k-points, 5 steps) to 3.2 min (108 atoms, 6 k-points, 5 steps) on 16 vCPUs, summing to 16 min.", "r²SCAN+rVV10 single point, 18 runs: from 15 s (36 atoms, 20 k-points) to 2.5 min (108 atoms, 6 k-points, cell with vacuum) on 16 vCPUs, summing to 16 min.", "r²SCAN+rVV10 single point, 2 runs (36 atoms): 17 s (12 k-points) and 42 s (16 k-points) on 4 vCPUs.", "r²SCAN+rVV10 single point with band energies, 6 runs: from 11 s (36 atoms, 16 k-points, bands at 1 k-point) to 6.0 min (108 atoms, 6 k-points, bands at 12 k-points, cell with vacuum) on 16 vCPUs (AMD EPYC), summing to 17 min.", "r²SCAN+rVV10 single point with band energies (36 atoms, 9 k-points, bands at 1 k-point): 9 s on 4 vCPUs (AMD EPYC).", "HSE06 single point (36 atoms, 9 k-points): 20 s on 32 vCPUs (AMD EPYC).", "HSE06 single point, 4 runs (72 atoms, cell with vacuum): from 44 s (1 k-point) to 3.7 min (4 k-points) on 16 vCPUs (AMD EPYC), summing to 7.4 min.", "Together these used 20 vCPU-hours.", "These runs were for 5 cuts of its faces together."]}}